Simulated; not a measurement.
{"material": "amorphous SiO₂/largely crystalline HfO₂ with an oxide layer of 75% Na and 25% Ga", "family": "dipole layers between amorphous silica and largely crystalline hafnia", "design": {"dopant": "Ga", "codopant": "Na", "share": 75}, "added_cations_1e14_per_cm2": {"Ga": 1.81, "Na": 5.44}, "method": "Learned potentials made this structure. NEP89 quenched the two films, and PET-MAD relaxed them, and then, with every mass set to 25 u, melted the middle of the stack at 5000 K, held it at 3200 K for 4.5 ps, cooled it to 1400 K in 9 ps and then to 100 K, and relaxed it. r²SCAN at 500 eV (PAW, Γ point, dipole correction) then relaxed it for up to 12 steps, towards 0.12 eV/Å. Atoms tagged 0 stayed where the potentials put them, and those tagged 2 moved as one body. The undoped stacks' and crystalline oxides' values were calculated beforehand in the DFT code, with the same PAW files. A threshold shift is the vacuum step of a blank, which is the same stack with a layer of HfO₂, less this stack's.", "check_against_measurements": "This method missed its check: for six elements, differences between mean shifts were 0.32 V off, where 0.25 was allowed and predicting no change gives 0.44. That supports a large change's direction, and not its size. The other quantities are unchecked. No measured shift was compared for Ga. No measured shift was compared for Na.", "limits": "There is no silicon channel, gate metal or fixed charge, and the layer was put at the interface by hand. The potentials have no explicit long-range electrostatics. PET-MAD's energies favour large dipoles more than r²SCAN's do, so it probably exaggerates differences between layers. The slab's free faces can set its gap. The melt's height is fixed by an assumed volume for each oxide, which the added thickness mostly repeats.", "note": "This is one small glass. Its step scatters from glass to glass by 0.6 to 1.2 V, depending on the layer, so only the mean of many is a prediction. A state's shares are as the DFT code divides it among the atoms, and another division would give other shares.", "zero_of_the_shifts": "The blank only adds HfO₂ to HfO₂, which should shift nothing, yet its vacuum step lies 0.26 ± 0.05 V from that of the stack with no layer, for an unknown cause. So the zero of these shifts is unsure by about that much, and those from the blank were mostly more negative than the measured ones.", "threshold_shift_of_all_cells_V": {"mean": -1.174, "standard_error": 0.081, "cells": 125, "mean_from_the_stack_with_no_layer": -0.91}, "r2SCAN": {"vacuum_step_hafnia_less_silica_eV": -0.634, "slab_gap_eV": 4.011, "highest_filled_state_shares": {"O": 0.94, "Si": 0.04, "Hf": 0.0, "Ga": 0.01, "Na": 0.01}, "lowest_empty_state_shares": {"O": 0.4, "Si": 0.0, "Hf": 0.59, "Ga": 0.0, "Na": 0.0}, "threshold_shift_V": -0.656, "largest_force_left_eV_per_angstrom": 0.733, "dopants": {"Ga": {"effective_coordination_number": 3.92, "oxygen_bond_angstrom": 1.834, "share_of_its_oxygens_on_Si": 0.5, "share_of_its_oxygens_on_Hf": 0.5}, "Na": {"effective_coordination_number": 4.49, "oxygen_bond_angstrom": 2.345, "share_of_its_oxygens_on_Si": 0.67, "share_of_its_oxygens_on_Hf": 0.33}}, "Si_O_Si_bridges": 45, "oxygens_on_one_Si": 8, "O_O_bonds": 0}, "structure_from_the_learned_potentials": {"cell_angstrom": [10.5, 10.5, 28.0], "elements": "O Si O Si O O O Si Si Si Si O O O O O O O Si O O O O O O O O Si Si O O O Si Si Si Si O O O O O Si O Si Si O O Si O O O Si Si Si O O Si O O O O O O O O O O Si Si O O Si O O O Hf Hf O O O O Hf Hf O O Hf O O O Hf Hf O Hf O O O O O O Hf Hf Hf O Hf Hf O O O O O O O O O Hf Hf Hf O O O O Hf Hf O O O Hf O O Hf O Hf Hf O Hf O O O O Hf O O O O O O Ga O O Na O Na Ga Na O Na Na Na", "tags": "00011100100010000111001100100010110000110000111000011111110011111011111012211122112222122111112111222211121111111112222122222211112121212212222211111111111111", "positions_angstrom": [[5.39, 8.342, 5.635], [2.246, 3.444, 5.719], [2.34, 6.485, 7.703], [2.401, 9.047, 11.58], [9.184, 5.244, 10.5], [6.659, 9.276, 12.168], [1.194, 2.421, 5.002], [0.856, 8.887, 6.218], [7.762, 4.611, 9.891], [4.861, 2.137, 6.334], [2.404, 6.354, 6.074], [0.125, 1.775, 7.327], [1.904, 8.401, 13.036], [1.341, 10.381, 5.78], [5.27, 7.155, 7.951], [6.27, 3.005, 6.346], [5.158, 4.375, 8.194], [2.922, 4.227, 9.375], [1.322, 1.494, 10.995], [6.282, 4.488, 12.885], [3.773, 2.955, 5.427], [7.704, 4.504, 8.229], [9.188, 9.415, 10.583], [3.8, 4.949, 11.861], [3.962, 6.274, 5.705], [1.108, 8.76, 7.815], [2.253, 8.126, 10.169], [6.443, 4.4, 7.198], [5.823, 9.786, 6.249], [7.312, 9.922, 5.66], [7.24, 0.135, 10.157], [1.628, 7.661, 5.479], [5.059, 5.498, 12.795], [8.846, 2.452, 11.722], [0.986, 2.712, 8.307], [5.941, 8.342, 8.806], [6.418, 5.698, 6.206], [5.719, 9.681, 7.878], [1.653, 10.462, 11.378], [2.046, 10.076, 15.373], [4.353, 1.982, 7.885], [0.433, 1.247, 5.823], [5.031, 0.62, 5.775], [8.786, 10.09, 6.213], [1.89, 8.606, 14.699], [5.135, 8.317, 10.149], [3.956, 9.355, 12.008], [1.553, 7.498, 8.717], [9.752, 8.802, 5.95], [9.444, 0.815, 5.361], [1.853, 4.984, 5.384], [2.904, 3.874, 11.007], [0.228, 5.117, 10.029], [5.316, 8.518, 11.747], [10.265, 1.847, 11.201], [2.257, 2.561, 11.801], [8.101, 10.073, 11.769], [8.049, 1.146, 12.305], [0.121, 3.906, 8.954], [8.699, 10.322, 7.828], [7.548, 8.242, 8.979], [6.626, 5.57, 10.366], [4.342, 5.74, 14.177], [0.391, 6.572, 9.306], [1.64, 1.73, 9.415], [2.088, 3.343, 7.318], [1.355, 4.824, 11.163], [8.232, 9.736, 9.267], [4.207, 3.256, 8.911], [4.395, 2.843, 10.458], [9.122, 3.476, 12.922], [5.295, 6.881, 6.349], [5.319, 6.095, 16.993], [7.692, 0.51, 22.994], [7.364, 9.26, 21.181], [4.665, 5.596, 18.895], [6.957, 7.477, 17.443], [0.597, 7.492, 19.32], [10.133, 0.515, 22.943], [4.835, 9.267, 20.985], [0.466, 7.877, 15.101], [9.995, 2.17, 18.764], [1.002, 4.01, 21.47], [2.441, 4.009, 22.996], [4.882, 7.515, 22.943], [8.838, 5.76, 22.57], [3.698, 0.802, 18.132], [7.692, 4.01, 22.998], [2.115, 2.26, 21.182], [1.905, 0.23, 17.391], [9.097, 7.992, 14.375], [7.94, 4.138, 15.346], [7.629, 3.702, 17.202], [7.944, 5.702, 17.619], [2.442, 0.509, 22.996], [1.195, 2.22, 17.311], [2.84, 8.937, 18.129], [6.012, 4.091, 19.312], [7.364, 2.262, 21.183], [3.586, 5.76, 22.571], [3.587, 9.259, 22.57], [6.252, 4.012, 21.471], [8.952, 9.407, 13.062], [9.567, 5.744, 18.902], [9.759, 9.353, 18.991], [2.114, 9.26, 21.181], [2.516, 4.719, 15.831], [5.666, 7.458, 19.272], [2.836, 7.606, 15.639], [0.748, 4.037, 19.35], [5.851, 9.182, 17.301], [9.008, 2.271, 16.999], [6.104, 2.414, 17.202], [5.384, 7.032, 12.315], [4.995, 2.257, 18.793], [1.001, 0.51, 21.47], [8.838, 2.261, 22.571], [10.133, 4.016, 22.94], [10.087, 2.267, 20.986], [8.776, 0.513, 18.902], [7.693, 7.51, 22.995], [1.002, 7.51, 21.468], [8.837, 9.26, 22.57], [2.442, 7.509, 22.994], [10.086, 9.27, 20.984], [10.085, 5.769, 20.985], [4.694, 9.465, 18.808], [7.948, 8.24, 15.904], [0.867, 0.472, 19.28], [1.483, 7.491, 17.458], [2.114, 5.759, 21.181], [1.873, 4.177, 17.616], [6.251, 7.51, 21.47], [3.602, 3.757, 18.538], [6.251, 0.51, 21.469], [8.505, 7.785, 18.797], [7.364, 5.76, 21.184], [10.133, 7.515, 22.941], [2.855, 6.15, 18.166], [3.587, 2.259, 22.572], [4.837, 2.266, 20.987], [4.882, 4.014, 22.943], [4.883, 0.512, 22.942], [4.835, 5.769, 20.986], [5.923, 0.512, 19.403], [8.79, 3.842, 18.996], [7.918, 4.706, 13.65], [0.367, 9.284, 17.327], [8.61, 6.389, 13.429], [7.315, 0.452, 17.085], [0.342, 5.732, 17.341], [6.016, 1.713, 11.266], [3.847, 5.998, 15.841], [4.523, 6.024, 9.788], [7.888, 3.076, 10.542], [9.727, 2.582, 14.943], [8.149, 7.109, 11.222], [1.998, 5.327, 13.538]]}, "structure_after_r2SCAN": {"cell_angstrom": [10.5, 10.5, 28.0], "elements": "O Si O Si O O O Si Si Si Si O O O O O O O Si O O O O O O O O Si Si O O O Si Si Si Si O O O O O Si O Si Si O O Si O O O Si Si Si O O Si O O O O O O O O O O Si Si O O Si O O O Hf Hf O O O O Hf Hf O O Hf O O O Hf Hf O Hf O O O O O O Hf Hf Hf O Hf Hf O O O O O O O O O Hf Hf Hf O O O O Hf Hf O O O Hf O O Hf O Hf Hf O Hf O O O O Hf O O O O O O Ga O O Na O Na Ga Na O Na Na Na", "tags": "00011100100010000111001100100010110000110000111000011111110011111011111012211122112222122111112111222211121111111112222122222211112121212212222211111111111111", "positions_angstrom": [[5.39, 8.342, 5.635], [2.246, 3.444, 5.719], [2.34, 6.485, 7.703], [2.249, 8.994, 11.551], [9.162, 5.258, 10.49], [6.483, 9.316, 12.156], [1.194, 2.421, 5.002], [0.856, 8.887, 6.218], [7.736, 4.657, 9.878], [4.861, 2.137, 6.334], [2.404, 6.354, 6.074], [0.125, 1.775, 7.327], [1.55, 8.295, 12.858], [1.341, 10.381, 5.78], [5.27, 7.155, 7.951], [6.27, 3.005, 6.346], [5.158, 4.375, 8.194], [2.876, 4.228, 9.328], [1.29, 1.488, 10.973], [6.118, 4.424, 12.614], [3.773, 2.955, 5.427], [7.704, 4.504, 8.229], [9.104, 9.454, 10.649], [3.714, 5.093, 11.657], [3.962, 6.274, 5.705], [1.108, 8.76, 7.815], [2.221, 8.116, 10.126], [6.443, 4.4, 7.198], [5.823, 9.786, 6.249], [7.312, 9.922, 5.66], [7.184, 0.189, 10.165], [1.628, 7.661, 5.479], [4.865, 5.416, 12.763], [8.809, 2.47, 11.677], [0.986, 2.712, 8.307], [5.941, 8.342, 8.806], [6.418, 5.698, 6.206], [5.719, 9.681, 7.878], [1.593, 10.461, 11.345], [1.336, 9.81, 15.186], [4.353, 1.982, 7.885], [0.433, 1.247, 5.823], [5.031, 0.62, 5.775], [8.786, 10.09, 6.213], [1.388, 8.34, 14.503], [5.147, 8.237, 10.174], [3.791, 9.238, 12.022], [1.553, 7.498, 8.717], [9.752, 8.802, 5.95], [9.444, 0.815, 5.361], [1.853, 4.984, 5.384], [2.835, 3.922, 10.97], [0.19, 5.137, 9.993], [5.182, 8.446, 11.79], [10.225, 1.856, 11.173], [2.185, 2.591, 11.793], [7.958, 10.089, 11.796], [8.007, 1.186, 12.328], [0.121, 3.906, 8.954], [8.699, 10.322, 7.828], [7.545, 8.285, 8.986], [6.638, 5.683, 10.297], [4.152, 5.161, 14.138], [0.361, 6.578, 9.264], [1.635, 1.724, 9.406], [2.088, 3.343, 7.318], [1.279, 4.805, 11.137], [8.203, 9.786, 9.291], [4.174, 3.263, 8.904], [4.314, 2.847, 10.453], [9.086, 3.502, 12.888], [5.295, 6.881, 6.349], [4.404, 5.741, 16.788], [6.621, 0.202, 22.691], [6.293, 8.952, 20.878], [3.649, 5.278, 18.606], [5.993, 7.17, 17.19], [-0.408, 7.195, 18.984], [9.062, 0.207, 22.64], [3.764, 8.958, 20.681], [-0.014, 7.548, 14.919], [8.967, 1.843, 18.46], [-0.069, 3.702, 21.166], [1.37, 3.701, 22.693], [3.812, 7.206, 22.64], [7.767, 5.452, 22.266], [2.707, 0.504, 17.83], [6.621, 3.702, 22.695], [1.044, 1.952, 20.878], [0.924, -0.044, 17.121], [8.57, 7.929, 14.434], [7.363, 3.791, 15.081], [6.68, 3.396, 16.861], [6.999, 5.401, 17.272], [1.371, 0.201, 22.692], [0.169, 1.932, 16.965], [1.822, 8.652, 17.88], [4.987, 3.778, 19.036], [6.293, 1.953, 20.879], [2.516, 5.451, 22.267], [2.516, 8.95, 22.266], [5.181, 3.703, 21.168], [8.689, 9.402, 13.148], [8.59, 5.441, 18.573], [8.752, 9.028, 18.672], [1.043, 8.952, 20.878], [1.652, 4.457, 15.495], [4.657, 7.164, 18.987], [2.366, 7.356, 15.362], [-0.259, 3.741, 19.013], [4.866, 8.861, 17.0], [7.933, 1.832, 16.76], [5.088, 2.179, 16.869], [5.199, 7.023, 12.532], [3.995, 1.971, 18.471], [-0.07, 0.202, 21.167], [7.767, 1.952, 22.268], [9.062, 3.707, 22.637], [9.016, 1.959, 20.682], [7.763, 0.171, 18.686], [6.622, 7.202, 22.692], [-0.069, 7.202, 21.164], [7.766, 8.952, 22.267], [1.371, 7.2, 22.69], [9.015, 8.961, 20.681], [9.015, 5.461, 20.681], [3.703, 9.159, 18.502], [7.173, 7.982, 15.777], [-0.156, 0.16, 18.974], [0.564, 7.196, 17.166], [1.043, 5.451, 20.878], [0.872, 3.898, 17.276], [5.181, 7.202, 21.166], [2.584, 3.44, 18.201], [5.18, 0.201, 21.166], [7.492, 7.434, 18.588], [6.294, 5.451, 20.88], [9.062, 7.207, 22.637], [1.84, 5.824, 17.912], [2.516, 1.951, 22.268], [3.766, 1.958, 20.684], [3.811, 3.706, 22.639], [3.812, 0.204, 22.638], [3.765, 5.461, 20.683], [4.907, 0.216, 19.085], [7.787, 3.531, 18.648], [7.672, 4.639, 13.541], [-0.655, 8.998, 16.964], [8.25, 6.363, 13.377], [6.254, 0.159, 16.896], [-0.633, 5.455, 16.998], [5.957, 1.831, 11.349], [3.057, 5.636, 15.466], [4.503, 6.018, 9.726], [7.845, 3.107, 10.519], [8.742, 1.91, 14.716], [8.181, 7.162, 11.158], [0.869, 4.111, 13.329]]}, "run_times": ["melt and quench of 2 cells with the learned potential PET-MAD, 64 runs (158 atoms): 2,685 to 6,241 s each on 4 vCPUs (AMD EPYC, Intel Xeon).", "r²SCAN relaxation, 125 runs (158 atoms): 138 to 780 s each on 16 vCPUs (AMD EPYC, Intel Xeon).", "HSE06 single point, 4 runs (158 atoms): 514 to 1,085 s each on 16 vCPUs (AMD EPYC, Intel Xeon)."]}